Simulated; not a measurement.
{"formula": "KTcBr6Cl", "space_group": "P1", "property": "magnetic ground state among collinear orders", "method": {"name": "r²SCAN+rVV10", "program": "dft", "known_error": "On insulators without a U in our tests, it told rightly whether a magnet has a net moment or is an antiferromagnet in 124 of 135, missed measured ordered moments by 0.4 μB on average, and gave an order to 9 of 22 that really have none. Its competing phases and elements may have used any of our builds. Put on one zero, their energies agreed within 0.13 meV per atom in nine of ten, but about one magnetic run in fifty ended in another state."}, "notes": ["The moments are spins alone, and a site's is that within a sphere whose radius is about 0.4 of its atom's shortest bond. That holds only a third to three quarters of a 4d or 5d ion's spin.", "A label such as Br1 counts that element's sites, in the structure's order.", "Without a U, the gap in r²SCAN+rVV10 of a compound with moments on an open d shell can be several times too narrow."], "caution": "Some of these results are doubtful; see the notes after them.", "values": {"magnetic_order": "antiferromagnetic", "kind_of_order_is_decided_in_this_method": true, "net_moment_μB_per_formula_unit": 0.0, "site_moments_μB": {"Tc": [2.05, -2.05], "Br1": [0.06, -0.06], "Br2": [0.05, -0.05], "Br3": [0.07, -0.07], "Br4": [0.07, -0.07]}, "list_of_orders": [{"order": "the ground state's order (spins opposed in all of the Tc–Tc pairs at 6.92 Å, none at 7.03 Å and all at 7.46 Å)", "energy_meV_per_magnetic_atom": -4.3}, {"order": "spins opposed in all of the Tc–Tc pairs at 6.92 Å, none at 7.03 Å and none at 7.46 Å", "energy_meV_per_magnetic_atom": -3.6}, {"order": "spins opposed in all of the Tc–Tc pairs at 6.92 Å, all at 7.03 Å and all at 7.46 Å", "energy_meV_per_magnetic_atom": -1.7}, {"order": "spins opposed in none of the Tc–Tc pairs at 6.92 Å, all at 7.03 Å and all at 7.46 Å", "energy_meV_per_magnetic_atom": -1.6}, {"order": "parallel spins", "energy_meV_per_magnetic_atom": 0}]}, "structure": {"cell": {"a": 7.138, "b": 6.922, "c": 7.464, "alpha": 65.52, "beta": 81.33, "gamma": 60.01}, "sites": [["K", "1a", 0, 0, 0], ["Tc", "1a", 0.3171, 0.4003, 0.7177], ["Br", "1a", 0.1082, 0.3036, 0.5693], ["Br", "1a", 0.0234, 0.5521, 0.9249], ["Br", "1a", 0.2062, 0.7969, 0.4357], ["Br", "1a", 0.4953, -0.0004, 1.0025], ["Br", "1a", 0.6541, 0.1714, 0.5519], ["Br", "1a", 0.5344, 0.5477, 0.8275], ["Cl", "1a", 0.5924, 0.3603, 0.198]], "relaxed_in": "r²SCAN+rVV10", "starting_structure": "a calculated one from the Alexandria database"}, "ground_state": {"method": "r²SCAN+rVV10", "program": "dft", "energy_above_hull_meV_per_atom": 103}, "notes_on_the_results": {"notes": ["By their coarse meshes of k-points, the list's energies can be several meV off.", "The crystal's relaxation moved far from the starting structure.", "Spins are opposed in all of the Tc–Tc pairs at 6.92 Å and in none at 7.03 Å. The spins form alternating (111) layers, 5.4 Å apart. With its spins parallel, the net moment is 3.00 μB per formula unit, which counts the spin outside the spheres too.", "This is the lowest state found from 13 collinear starts. The list's distances and energies, per Tc, are from rougher runs with fewer k-points, on the structure relaxed from parallel spins. With the full k-points, and relaxed only where that promised a gain, this state lies 4.3 meV per Tc below parallel spins. Relaxing this order promised next to no gain, so its structure is the one to which the parallel start relaxed. The list leaves out further states, from −1.0 up."]}}